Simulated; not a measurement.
{"formula": "FeHP2O7", "space_group": "P2_1/c", "property": "electric field gradients and quadrupole couplings", "method": {"name": "r²SCAN+U (U = 2.5 eV on Fe)", "program": "dft", "known_error": "In our tests on 74 crystals, none a known magnet or with a U, 83 quadrupole couplings lay typically 10% from the measured ones, but small ones can be far off, and in four salts with nearly degenerate d orbitals Fe's Mössbauer splittings were mostly 1.6 to 3 times too large."}, "notes": ["The gradients are for atoms at rest. Vzz is the tensor's principal value of largest size. A coupling is the size of eQVzz/h, for the isotope's tabulated quadrupole moment Q (Stone, IAEA, INDC(NDS)-0833, 2021). A site's number counts its element's sites in the structure's order.", "The gradients are those of the magnetic state, whose order, uneven filling of the orbitals or slight distortion can give a site a gradient or an asymmetry that the structure's symmetry forbids. Where it makes a site's atoms differ, the largest is given. An NQR line leaves out the hyperfine field of that order, which would split it.", "Our tests had no ²H. Where water or a CH₃, NH₃ or NH₄ group turns, a measured coupling is an average, and can be far smaller.", "The remaining notes are on the crystal's structure and ground state.", "In our tests on oxides, the gap in r²SCAN with a U missed measured ones by 0.5 eV on average, and was about as often too wide as too narrow.", "r²SCAN+U can choose the wrong magnetic order, or give one to a crystal that really has none."], "caution": "Some of these results are doubtful; see the notes after them.", "structure": {"cell": {"a": 7.409, "b": 8.307, "c": 9.828, "beta": 124.71}, "sites": [["Fe", "4e", 0.0457, 0.1977, 0.0225], ["H", "4e", 0.3839, 0.1173, 0.4943], ["P", "4e", 0.061, 0.5096, 0.2388], ["P", "4e", 0.4247, 0.7175, 0.3054], ["O", "4e", 0.0032, 0.5036, 0.3664], ["O", "4e", 0.0718, 0.1592, 0.6887], ["O", "4e", 0.0896, 0.1208, 0.4057], ["O", "4e", 0.2699, 0.7303, 0.6285], ["O", "4e", 0.3053, 0.5794, 0.3389], ["O", "4e", 0.36, 0.1511, 0.1503], ["O", "4e", 0.4607, 0.6449, 0.9262]], "relaxed_in": "r²SCAN+U (U = 2.5 eV on Fe)", "starting_structure": "a calculated one from the Materials Project"}, "values": {"sites": {"Fe": {"Vzz_1e21_V_per_m2": -5.04, "asymmetry": 0.33}, "H": {"Vzz_1e21_V_per_m2": 3.47, "asymmetry": 0.11, "isotope": "2H", "quadrupole_coupling_size_MHz": 0.24, "highest_NQR_line_MHz": 0.186}, "P1": {"Vzz_1e21_V_per_m2": 4.76, "asymmetry": 0.23}, "P2": {"Vzz_1e21_V_per_m2": -4.68, "asymmetry": 0.97}, "O1": {"Vzz_1e21_V_per_m2": 9.37, "asymmetry": 0.76, "Vzz_axis": "towards a neighbouring P", "isotope": "17O", "quadrupole_coupling_size_MHz": 5.8, "highest_NQR_line_MHz": 1.6}, "O2": {"Vzz_1e21_V_per_m2": 10.2, "asymmetry": 0.08, "Vzz_axis": "towards a neighbouring P", "isotope": "17O", "quadrupole_coupling_size_MHz": 6.32, "highest_NQR_line_MHz": 1.89}, "O3": {"Vzz_1e21_V_per_m2": 9.57, "asymmetry": 0.47, "Vzz_axis": "towards a neighbouring P", "isotope": "17O", "quadrupole_coupling_size_MHz": 5.92, "highest_NQR_line_MHz": 1.71}, "O4": {"Vzz_1e21_V_per_m2": 9.37, "asymmetry": 0.32, "Vzz_axis": "towards a neighbouring P", "isotope": "17O", "quadrupole_coupling_size_MHz": 5.8, "highest_NQR_line_MHz": 1.71}, "O5": {"Vzz_1e21_V_per_m2": 13.7, "asymmetry": 0.32, "Vzz_axis": "at 22° to its shortest bond (to P)", "isotope": "17O", "quadrupole_coupling_size_MHz": 8.48, "highest_NQR_line_MHz": 2.5}, "O6": {"Vzz_1e21_V_per_m2": 9.76, "asymmetry": 0.14, "Vzz_axis": "towards a neighbouring P", "isotope": "17O", "quadrupole_coupling_size_MHz": 6.04, "highest_NQR_line_MHz": 1.8}, "O7": {"Vzz_1e21_V_per_m2": 12.8, "asymmetry": 0.77, "Vzz_axis": "at 31° to the line to its nearest atom, an H", "isotope": "17O", "quadrupole_coupling_size_MHz": 7.9, "highest_NQR_line_MHz": 2.17}}}, "ground_state": {"method": "r²SCAN+U", "program": "dft", "energy_above_hull_meV_per_atom": 6, "magnetic_order": "antiferromagnetic"}, "notes_on_the_results": {"notes": ["By Löwdin's projections, O2's p orbital along the axis of Vzz holds 1.57 electrons, and the two across it 1.79 each on average; O5's p orbital along the axis of Vzz holds 1.48 electrons, and the two across it 1.81 each on average; O7's p orbital along the axis of Vzz holds 1.45 electrons, and the two across it 1.80 each on average. These counts move charge from anions to cations, so they compare only between sites with like neighbours, and to about 0.03 electron. In our tests such counts followed large changes of a gradient, but not always those of about 10%.", "Where the asymmetry is near 1, Vzz's sign and axis say little.", "The remaining notes are on the crystal's structure and ground state.", "The crystal lies 6 meV per atom above another structure of this formula, one from the Materials Project in space group P2_1/c too but with its atoms arranged differently."]}, "run_times": {"this_property": ["r²SCAN+U single point with electric field gradients (88 atoms, 48 k-points, spin-polarised): 1.9 min on 16 vCPUs (AMD EPYC).", "r²SCAN+U single point (88 atoms, 48 k-points, spin-polarised): 2.5 min on 16 vCPUs (Intel Xeon).", "Together these used 69 vCPU-minutes."]}}